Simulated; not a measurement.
{"formula": "BiTeCl", "space_group": "P6_3mc", "property": "infrared spectrum", "method": {"name": "r²SCAN+rVV10, from the harmonic vibrations at Γ and the Born charges, with the response to a field in r²SCAN", "program": "dft", "known_error": "In our tests of r²SCAN on 200 measured infrared and Raman lines of 41 crystals, half of the frequencies were within 1.6% and nine in ten within 7%, soft ones worst, but no intensity was compared with a measurement."}, "notes": ["By symmetry, the optical modes are 3E2, seen in Raman spectra alone; 2A1 + 2E1, seen in both Raman and infrared spectra; and 3B1, seen in neither.", "Only a few kinds of bond are examined in naming a mode's motion, so it may also stretch others.", "The lines are at their harmonic, transverse frequencies. Stability away from Γ wasn't calculated. Intensities are areas, averaged over directions and for a mole of the formula as it's written. A relative one has the largest as 100, and is null where symmetry forbids the line. Brackets give the direction of the field that is absorbed. Only the main shares of the kinetic energy are given.", "r²SCAN can greatly overstate the polar distortion of a salt of Pb or Bi, and the frequencies and the static permittivity may then be well off.", "The remaining notes are on the crystal's structure and ground state.", "Without spin–orbit coupling, the gap in r²SCAN+rVV10 of a compound of Pb, Bi or Po can be far wider than the real one, as it is in PbTe and Bi₂Te₃.", "With spin–orbit coupling a gap in r²SCAN+rVV10 is usually too narrow, so it needn't be nearer the real one than the gap without."], "caution": "Some of these results are doubtful; see the notes after them.", "structure": {"cell": {"a": 4.257, "c": 12.628}, "sites": [["Bi", "2b", "1/3", "2/3", 0], ["Te", "2b", "1/3", "2/3", 0.3619], ["Cl", "2a", 0, 0, 0.1324]], "relaxed_in": "r²SCAN+rVV10", "starting_structure": "a calculated one from the Materials Project"}, "values": {"infrared_active_lines": 4, "strongest_line_cm-1": 91, "its_intensity_km_per_mol": 721, "total_intensity_km_per_mol": 861, "highest_polar_longitudinal_frequency_cm-1": 191, "lines": [{"frequency_cm-1": 19, "symmetry": "E2", "relative_intensity": null, "raman_active": true, "kinetic_energy": "Bi 64%, Te 30%"}, {"frequency_cm-1": 36, "symmetry": "B1", "relative_intensity": null, "raman_active": false, "kinetic_energy": "Bi 59%, Te 34%"}, {"frequency_cm-1": 91, "symmetry": "E1 (⊥ c)", "relative_intensity": 100, "raman_active": true, "kinetic_energy": "Cl 44%, Bi 37%, Te 19%", "motion": "stretches Bi–Te"}, {"frequency_cm-1": 103, "symmetry": "E2", "relative_intensity": null, "raman_active": true, "kinetic_energy": "Cl 37%, Te 31%, Bi 31%", "motion": "stretches Bi–Te"}, {"frequency_cm-1": 130, "symmetry": "E2", "relative_intensity": null, "raman_active": true, "kinetic_energy": "Cl 57%, Te 38%"}, {"frequency_cm-1": 132, "symmetry": "E1 (⊥ c)", "relative_intensity": 5, "raman_active": true, "kinetic_energy": "Te 47%, Cl 46%"}, {"frequency_cm-1": 151, "symmetry": "B1", "relative_intensity": null, "raman_active": false, "kinetic_energy": "Te 57%, Cl 27%, Bi 16%", "motion": "stretches Bi–Te"}, {"frequency_cm-1": 153, "symmetry": "A1 (∥ c)", "relative_intensity": 7, "raman_active": true, "kinetic_energy": "Cl 64%, Te 35%"}, {"frequency_cm-1": 169, "symmetry": "A1 (∥ c)", "relative_intensity": 8, "raman_active": true, "kinetic_energy": "Bi 42%, Te 31%, Cl 27%", "motion": "stretches Bi–Te"}, {"frequency_cm-1": 196, "symmetry": "B1", "relative_intensity": null, "raman_active": false, "kinetic_energy": "Cl 67%, Bi 24%"}]}, "ground_state": {"method": "r²SCAN+rVV10", "program": "dft", "energy_above_hull_meV_per_atom": 0, "magnetic_order": "none"}, "notes_on_the_results": {"notes": ["The Born charges, as means over directions and each element's atoms, are 3.84 for Bi, −1.26 for Te and −2.57 for Cl. A line's dipole needn't follow from the mean Born charges, since their principal values run from 1.79 to 4.86 for Bi, from −1.90 to 0.01 for Te and from −2.96 to −1.80 for Cl.", "The lowest vibration at Γ, at 19 cm⁻¹, is too near zero to tell whether the crystal would distort.", "Spin–orbit coupling more than halves the gap in r²SCAN+rVV10, so these values, which leave it out, may be far off."]}, "run_times": {"this_property": ["r²SCAN+rVV10 finite-difference Γ-point phonons with their ground state (6 atoms, 147 k-points): 20 s on 16 vCPUs (AMD EPYC).", "r²SCAN DFPT permittivity and Born charges with their ground state (6 atoms, 147 k-points, further k-points of its own for the field's response): 1.9 min on 4 vCPUs (AMD EPYC).", "Together these used 13 vCPU-minutes."]}}